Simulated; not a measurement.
{"formula": "AgTaF6", "space_group": "P4_2/mcm", "property": "infrared spectrum", "method": {"name": "r²SCAN, from the harmonic vibrations at Γ and the Born charges", "program": "dft", "known_error": "In our tests of r²SCAN on 200 measured infrared and Raman lines of 41 crystals, half of the frequencies were within 1.6% and nine in ten within 7%, soft ones worst, but no intensity was compared with a measurement."}, "notes": ["By symmetry, the optical modes are 3A1g + 2B1g + 4B2g + 5Eg, seen in Raman spectra alone; 4A2u + 7Eu, seen in infrared spectra alone; and A1u + 2A2g + 4B1u + B2u, seen in neither.", "The lines are at their harmonic, transverse frequencies, and a negative one is imaginary. Stability away from Γ wasn't calculated. Only some are described one by one, mostly the strongest. Intensities are areas, averaged over directions and for a mole of the formula as it's written. A relative one has the largest as 100, and is null where symmetry forbids the line. Brackets give the direction of the field that is absorbed. Only the main shares of the kinetic energy are given. A line with no motion named may still stretch bonds.", "The values leave out spin–orbit coupling.", "The remaining notes are on the crystal's structure and ground state.", "r²SCAN puts Cu's and Ag's filled d levels too high, so such a compound's gap is typically 1 to 2 eV too narrow, and can close.", "With spin–orbit coupling a gap in r²SCAN is usually too narrow, so it needn't be nearer the real one than the gap without."], "caution": "Some of these results are doubtful; see the notes after them.", "values": {"infrared_active_lines": 11, "strongest_line_cm-1": null, "as_calculated_for_the_unstable_structure": {"strongest_line_cm-1": 564, "its_intensity_km_per_mol": 1172, "total_intensity_km_per_mol": 2312, "highest_polar_longitudinal_frequency_cm-1": 659, "lines": [{"frequency_cm-1": -32, "symmetry": "A2g", "relative_intensity": null, "raman_active": false, "kinetic_energy": "F 100%", "motion": "turns TaF₆ groups"}, {"frequency_cm-1": 51, "symmetry": "A2u (∥ c)", "relative_intensity": 4, "raman_active": false, "kinetic_energy": "Ag 69%, F 22%"}, {"frequency_cm-1": 111, "symmetry": "Eu (⊥ c)", "relative_intensity": 7, "raman_active": false, "kinetic_energy": "Ag 50%, F 28%, Ta 21%"}, {"frequency_cm-1": 194, "symmetry": "A2u (∥ c)", "relative_intensity": 8, "raman_active": false, "kinetic_energy": "F 67%, Ta 30%", "motion": "bends TaF₆ groups"}, {"frequency_cm-1": 194, "symmetry": "Eu (⊥ c)", "relative_intensity": 13, "raman_active": false, "kinetic_energy": "F 67%, Ta 30%", "motion": "bends TaF₆ groups"}, {"frequency_cm-1": 540, "symmetry": "A2u (∥ c)", "relative_intensity": 53, "raman_active": false, "kinetic_energy": "F 86%", "motion": "stretches Ta–F antisymmetrically"}, {"frequency_cm-1": 548, "symmetry": "Eu (⊥ c)", "relative_intensity": 9, "raman_active": false, "kinetic_energy": "F 85%, Ta 15%", "motion": "stretches Ta–F antisymmetrically"}, {"frequency_cm-1": 564, "symmetry": "Eu (⊥ c)", "relative_intensity": 100, "raman_active": false, "kinetic_energy": "F 85%, Ta 15%", "motion": "stretches Ta–F antisymmetrically"}, {"frequency_cm-1": 691, "symmetry": "A1g", "relative_intensity": null, "raman_active": true, "kinetic_energy": "F 100%", "motion": "stretches Ta–F symmetrically"}], "all_absorbing_lines_cm-1": [31, 51, 111, 141, 171, 194, 194, 216, 540, 548, 564], "their_relative_intensities": [2, 4, 7, 0, 0, 8, 13, 1, 53, 9, 100]}}, "structure": {"cell": {"a": 5.007, "c": 9.383}, "sites": [["Ag", "2b", 0, 0, 0.25], ["Ta", "2c", 0.5, 0.5, 0], ["F", "4i", 0.2303, 0.2303, 0], ["F", "8o", 0.308, 0.308, 0.3575]], "relaxed_in": "r²SCAN", "starting_structure": "a measured one from the Crystallography Open Database"}, "ground_state": {"method": "r²SCAN", "program": "dft", "energy_above_hull_meV_per_atom": 0, "magnetic_order": "none"}, "notes_on_the_results": {"notes": ["No line or strength counts as a value, since the structure is unstable.", "The Born charges, as means over directions and each element's atoms, are 1.48 for Ag, 5.45 for Ta and −1.15 for F.", "An imaginary frequency means that in r²SCAN the crystal would distort along that vibration. Moving the atoms along the vibration at 32i cm⁻¹ would lower the space group to P4_2/m."]}, "run_times": {"this_property": ["r²SCAN DFPT Γ-point phonons, permittivity and Born charges with their ground state (16 atoms, 75 k-points): 5.0 min on 16 vCPUs (AMD EPYC)."]}}